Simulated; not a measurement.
{"formula": "Li2CdSiS4", "space_group": "Pmn2_1", "property": "point defect", "of": {"defect": "Li vacancy"}, "method": {"name": "HSE06 supercell at one k-point, with the atoms held where r²SCAN left them after a search in PBEsol, and corrected for its size", "program": "VASP 6.6.1, with our DFT code for the band gap and the permittivities, and pydefect 0.10.1 for the correction", "known_error": "This sort of defect wasn't checked systematically, but donors' levels deeper than 0.1 eV were 0.3 eV from measured ones on average, and anion vacancies' 0.5 eV; it binds localised holes less deeply than our study in r²SCAN, by up to 2 eV in the widest gaps."}, "notes": ["Charges from +3 to −1 were calculated, in a supercell of 64 atoms whose images lie 12.0 Å apart. There, at one mean-value k-point, away from Γ, VASP relaxed 15 defect structures with PBEsol, and then, with r²SCAN, the best at each charge that the defect held. A relaxation stops, often at its first step in the second functional, once it is predicted to gain under 4 meV more in the first or 8 meV in the second, and that gain is counted. One that runs out of steps may have up to 50 meV left. The size correction (after Kumagai and Oba) uses a static permittivity of 6.3 to 8.1 by axis.", "Only the nearest neighbours are listed, so longer bonds may be left out.", "The remaining notes are on the crystal's structure and ground state.", "The gap in r²SCAN is typically 20 to 30% too narrow, by our tests."], "caution": "Some of these results are doubtful; see the notes after them.", "values": {"host_band_gap_eV": 3.87, "stable_charges": [1, -1], "further_charges_may_be_stable": true, "transition_levels": [{"charges": "+1/-1", "above_valence_band_eV": 0.94, "below_conduction_band_eV": 2.92}]}, "structure": {"cell": {"a": 7.662, "b": 6.801, "c": 6.342}, "sites": [["Li", "4b", 0.2457, 0.1702, 0], ["Cd", "2a", 0, 0.3554, 0.4998], ["Si", "2a", 0, 0.6756, 1.0006], ["S", "2a", 0, 0.3761, 0.903], ["S", "2a", 0, 0.6947, 0.3361], ["S", "4b", 0.223, 0.8282, 0.8825]], "relaxed_in": "r²SCAN", "starting_structure": "a calculated one from the Open Quantum Materials Database"}, "ground_state": {"method": "r²SCAN", "program": "our DFT code", "energy_above_hull_meV_per_atom": 0, "magnetic_order": "none"}, "notes_on_the_results": {"notes": ["VASP then ran HSE06 on four of the defect's structures and on the perfect cell, with the atoms held. Those are the states that were stable in r²SCAN or might become so, and the hybrid hasn't tested any other charge. The valence-band top is the perfect cell's highest level, moved by r²SCAN's step from its k-point to the true top, and the gap of 3.9 eV is HSE06's by our DFT code.", "As the Fermi level rises through the gap, the defect's charge goes from +1 to −1. (+1/−1) lies 0.94 eV above the valence-band top and 2.92 eV below the conduction-band bottom. It takes more than one electron at once (negative U), and there the charge 0 lies 0.27 eV higher.", "Counting from the valence-band top, the study from r²SCAN's energies, in the same gap, has (+1/0) unsettled at 0.66 eV; (0/−1) at 1.08 eV. That study's energy at a charge of 0 isn't plain r²SCAN's, whose self-interaction tends to spread a carrier. The trapped hole's energy is taken from its orbital, as calculated in the same structure without that carrier.", "At a charge of −1, its 4 nearest S (at first 2.39 to 2.45 Å away) move about 0.1 Å inwards. At a charge of +1, one S atom nearby moves 1.0 Å, and then has 1 S at 2.12 Å and 1 Si at 2.30 Å, while one other S atom moves 0.8 Å.", "With self-interaction taken out, the study in r²SCAN traps a hole 1.08 eV from the valence-band top, at a charge of 0. Methods can differ by half an eV or more on such a carrier, even on one structure.", "The study in r²SCAN has these doubts, which the hybrid hasn't tested. With the Fermi level at the valence-band top, Cd on Li's site and a distant vacancy of Cd together cost 1.4 eV less, so there this vacancy may turn into such a pair. With the Fermi level at the valence-band top, Si on Li's site and a distant vacancy of Si together cost 1.9 eV less, so there this vacancy may turn into such a pair.", "HSE06 often makes so wide a gap too narrow, by a few tenths of an eV or, in the widest, by over 2 eV, so levels may lie further from one edge or both than is given, and one just inside the true gap may be missed."]}, "run_times": {"this_property": ["Our DFT code, r²SCAN single point (16 atoms, 36 k-points): 9 s on 4 vCPUs (AMD EPYC 9R45).", "Our DFT code, HSE06 single point with band energies (16 atoms, 3×3×3 k-mesh, bands at 2 k-points): 56 s on 16 vCPUs (AMD EPYC).", "Our DFT code, r²SCAN single point with band energies (16 atoms, 64 k-points, bands at 4 k-points): 23 s on 4 vCPUs (AMD EPYC).", "Our DFT code, r²SCAN DFPT Γ-point phonons, permittivity and Born charges with their ground state (16 atoms, 36 k-points, further k-points of its own for the field's response): 6 s on one H100 GPU.", "pydefect, finite-size charge corrections, 26 runs: 1 to 4 s each on 4 vCPUs, summing to 59 s.", "Its runs, timed or not, include those on the perfect crystal, and the semilocal search for the defect's structures."]}}